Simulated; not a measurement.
{"material": "monolayer GaS on 1T-TaSe₂", "family": "contacts to monolayer semiconductors", "design": {"channel": "GaS", "contact": "1T-TaSe2", "face": null}, "system": "monolayer GaS on 1T-TaSe₂", "channel": "GaS", "contact": "1T-TaSe₂", "contact_structure": "1T", "contact_face": "(0001)", "method": "One unstrained sheet on a slab of the contact, relaxed in r²SCAN+rVV10 by our DFT code, with 0.1 eV of Gaussian smearing, from a structure that the learned potential PET-MAD had chosen and relaxed. The Fermi level and the electrostatic potential are from r²SCAN+rVV10 single points in our DFT code. The work of separation is from r²SCAN+rVV10 single points on the whole and its two parts, in our DFT code. The free sheet's HSE06 band edges, from our DFT code, with corrections for spin–orbit coupling and the k-mesh from r²SCAN+rVV10 in VASP 6.6.1 (our patched build), are placed by the electrostatic potential at the sheet's innermost atoms. The values are the cells' weighted mean. The contact's top face has distorted and its underside hasn't, so the change in the vacuum level is counted from that top face, with the sheet removed and the contact's atoms left in place. That face's work function is from a single point on each bare slab, in r²SCAN+rVV10 in our DFT code, and wasn't checked against experiment.", "check_against_measurements": {"summary": "Against published spectra of 18 monolayers on clean conductors (such as those of Bruix et al.), hole barriers were 0.20 eV off (root mean square, and 0.64 at worst), and the change from one channel to another 0.13 eV off, while three monolayer transistors' electron barriers (Xing et al. and Liu et al.) were 0.16 to 0.63 eV under the calculated ones. The change from one contact to another is much less sure: in those spectra it was 0.23 eV off, no better than predicting no change (0.20), and in devices, mostly of thicker flakes that were calculated as one sheet, it was 0.34 eV off against 0.42, a gain that rests on one laboratory's series, with only 5 of 14 large calculated changes measured at half their size or more. One more measured contact gave no result, as its relaxation didn't settle. A later comparison, with one spectrum each of MoSSe, WSSe, PtTe₂, phosphorene, arsenene and PbI₂ (such as that of Sakano et al.), was worse: their hole barriers were 0.38 eV off (0.73 for phosphorene), and a change of channel 0.41 eV, against 0.73 for predicting none. Beyond those, only the dichalcogenides of Mo and W, PtSe₂, InSe and GaSe were compared. The other properties, the metallic compounds and most of the other contacts weren't.", "properties": {"electron barrier": {"bar": "missed, with an error of 0.23 eV in a change of contact in spectra, against 0.20 for predicting no change, though it met the bar in devices and, over all the spectra, for a change of channel", "least_change_taken_as_resolved": "0.45 eV"}, "hole barrier": {"bar": "missed, with an error of 0.23 eV in a change of contact in spectra, against 0.20 for predicting no change, though it met the bar in devices and, over all the spectra, for a change of channel", "least_change_taken_as_resolved": "0.45 eV"}}, "failed": {"a barrier's change between two contacts, against spectra": "an error in a change of 0.23 eV, against a bar of 0.40 and 0.20 for predicting no change, though it beat that against devices"}}, "limits": "This is an ideal, clean and static contact to an undoped sheet, unlike a metal that is evaporated straight onto one. The free sheet's edges are moved rigidly, which leaves out the contact's screening of the gap and the mixing of their states. Barriers read from transistors can be far lower. Only pure Fe, Co and Ni have spin, and no charge density wave is looked for, though a contact's free top layer can relax into one. The sheet can shift one thin slab's work function by up to about 0.3 eV.", "definitions": "The electron barrier is the sheet's conduction edge less the Fermi level, and the hole barrier the Fermi level less its valence edge. The spacing is between the two facing planes of atoms. The work of separation parts the two without letting either relax.", "free_sheet": {"structure": "GaSe type", "lattice_A": [3.576, 3.576], "ionisation_energy_eV": 6.808, "electron_affinity_eV": 3.534}, "values": {"electron_barrier_eV": 1.414, "hole_barrier_eV": 1.86, "work_function_of_slab_underside_eV": 4.843, "work_function_of_bare_top_face_eV": 5.036, "vacuum_level_change_on_adding_sheet_eV": -0.086, "rigid_work_of_separation_J_per_m2": 0.261, "spacing_between_outer_planes_A": 3.331}, "cells": [{"contact_thickness": "2 layers", "contact_strains": [0.0258, 0.0258], "area_A2": 11.07, "weight": 0.36, "values": {"electron_barrier_eV": 1.243, "hole_barrier_eV": 2.032, "work_function_of_slab_underside_eV": 4.862, "work_function_of_bare_top_face_eV": 4.853, "vacuum_level_change_on_adding_sheet_eV": -0.077, "rigid_work_of_separation_J_per_m2": 0.298, "spacing_between_outer_planes_A": 3.115}, "largest_force_eV_per_A": 0.005, "structure_from_learned_potential": {"cell_A": [[3.576, 0.0, 0.0], [-1.788, 3.097, 0.0], [0.0, 0.0, 31.349]], "symbols": ["Ga", "Ga", "S", "S", "Se", "Ta", "Se", "Se", "Ta", "Se"], "positions_A": [[1.78, 3.09, 23.269], [1.772, 3.098, 20.819], [1.78, 5.156, 24.349], [1.772, 5.164, 19.736], [-0.016, 0.003, 16.538], [1.769, 1.035, 14.943], [-0.017, 2.067, 13.358], [0.0, 0.0, 10.178], [1.788, 1.032, 8.589], [0.0, 2.065, 7.0]]}, "structure_after_dft": {"cell_A": [[3.576, 0.0, 0.0], [-1.788, 3.097, 0.0], [0.0, 0.0, 31.349]], "symbols": ["Ga", "Ga", "S", "S", "Se", "Ta", "Se", "Se", "Ta", "Se"], "positions_A": [[1.777, 3.097, 23.153], [1.777, 3.096, 20.717], [1.777, 5.161, 24.227], [1.777, 5.161, 19.643], [-0.006, -0.0, 16.528], [1.782, 1.032, 14.936], [-0.006, 2.064, 13.341], [0.0, 0.0, 10.344], [1.788, 1.032, 8.753], [0.0, 2.065, 7.156]]}}, {"contact_thickness": "2 layers", "contact_strains": [-0.0145, -0.0145], "area_A2": 132.89, "weight": 0.64, "values": {"electron_barrier_eV": 1.511, "hole_barrier_eV": 1.764, "work_function_of_slab_underside_eV": 4.832, "work_function_of_bare_top_face_eV": 5.139, "vacuum_level_change_on_adding_sheet_eV": -0.091, "rigid_work_of_separation_J_per_m2": 0.24, "spacing_between_outer_planes_A": 3.452}, "largest_force_eV_per_A": 0.02, "structure_from_learned_potential": {"cell_A": [[0.0, 12.387, 0.0], [-10.728, -6.194, 0.0], [0.0, 0.0, 31.866]], "symbols": ["Ga", "Ga", "S", "S", "Ga", "Ga", "S", "S", "Ga", "Ga", "S", "S", "Ga", "Ga", "S", "S", "Ga", "Ga", "S", "S", "Ga", "Ga", "S", "S", "Ga", "Ga", "S", "S", "Ga", "Ga", "S", "S", "Ga", "Ga", "S", "S", "Ga", "Ga", "S", "S", "Ga", "Ga", "S", "S", "Ga", "Ga", "S", "S", "Se", "Se", "Se", "Se", "Se", "Se", "Se", "Se", "Se", "Se", "Se", "Se", "Se", "Ta", "Ta", "Ta", "Ta", "Ta", "Ta", "Ta", "Ta", "Ta", "Ta", "Ta", "Ta", "Ta", "Se", "Se", "Se", "Se", "Se", "Se", "Se", "Se", "Se", "Se", "Se", "Se", "Se", "Se", "Se", "Se", "Se", "Se", "Se", "Se", "Se", "Se", "Se", "Se", "Se", "Se", "Ta", "Ta", "Ta", "Ta", "Ta", "Ta", "Ta", "Ta", "Ta", "Ta", "Ta", "Ta", "Ta", "Se", "Se", "Se", "Se", "Se", "Se", "Se", "Se", "Se", "Se", "Se", "Se", "Se"], "positions_A": [[-18.852, 1.532, 23.782], [-18.856, 1.541, 21.333], [-18.853, 3.598, 24.864], [-18.856, 3.614, 20.262], [-15.279, 1.529, 23.782], [-15.284, 1.53, 21.331], [-15.277, 3.594, 24.865], [-15.277, 3.594, 20.251], [-17.062, 4.628, 23.784], [-17.061, 4.634, 21.334], [-17.07, 6.694, 24.864], [-17.064, 6.691, 20.239], [-18.853, 7.723, 23.775], [-18.854, 7.726, 21.321], [-18.856, 9.788, 24.855], [-18.856, 9.788, 20.231], [-13.488, 4.624, 23.783], [-13.485, 4.621, 21.334], [-13.491, 6.69, 24.864], [-13.482, 6.69, 20.263], [-15.28, 7.719, 23.784], [-15.28, 7.716, 21.334], [-15.283, 9.788, 24.859], [-15.285, 9.782, 20.26], [-17.068, 10.821, 23.777], [-17.078, 10.823, 21.327], [-17.067, 12.885, 24.862], [-17.076, 12.892, 20.248], [-9.912, 4.627, 23.773], [-9.912, 4.631, 21.318], [-9.911, 6.689, 24.862], [-9.912, 6.705, 20.246], [-11.7, 7.721, 23.79], [-11.697, 7.726, 21.342], [-11.704, 9.791, 24.862], [-11.708, 9.795, 20.275], [-13.494, 10.824, 23.786], [-13.504, 10.826, 21.339], [-13.492, 12.889, 24.866], [-13.504, 12.883, 20.243], [-9.914, 10.824, 23.787], [-9.916, 10.836, 21.342], [-9.916, 12.893, 24.857], [-9.926, 12.893, 20.248], [-11.708, 13.92, 23.778], [-11.715, 13.922, 21.326], [-11.698, 15.984, 24.859], [-11.701, 15.985, 20.237], [0.041, -0.066, 16.711], [-0.8, 3.41, 16.745], [-3.224, 0.852, 16.755], [-5.802, -1.524, 16.997], [-8.189, -3.848, 16.987], [-1.635, 6.695, 16.73], [-4.224, 4.223, 16.768], [-6.659, 1.857, 16.742], [-9.012, -0.573, 16.914], [-2.563, 9.951, 16.915], [-4.988, 7.639, 16.998], [-7.4, 5.295, 16.916], [-9.906, 2.828, 16.73], [-1.121, 1.529, 15.201], [-2.458, 4.908, 15.205], [-4.716, 2.054, 15.214], [-7.076, -0.297, 15.179], [-9.343, -2.496, 15.182], [-3.291, 8.126, 15.177], [-5.553, 5.955, 15.187], [-7.965, 3.617, 15.154], [-10.191, 0.747, 15.148], [-4.062, -1.184, 15.186], [-6.324, -3.372, 15.181], [-8.597, 6.822, 15.165], [-0.834, 10.306, 15.148], [-1.976, -0.488, 13.627], [-2.758, 2.83, 13.631], [-5.238, 0.37, 13.448], [-7.652, -1.978, 13.374], [-10.102, -4.297, 13.449], [-3.631, 6.216, 13.435], [-6.004, 3.806, 13.639], [-8.417, 1.436, 13.599], [-0.269, 5.153, 13.636], [-4.454, 9.481, 13.376], [-6.848, 7.167, 13.37], [-9.436, 4.8, 13.585], [-1.118, 8.43, 13.593], [0.0, 0.0, 10.313], [-0.825, 3.335, 10.313], [-3.301, 0.953, 10.313], [-5.776, -1.429, 10.313], [-8.252, -3.812, 10.313], [-1.65, 6.67, 10.313], [-4.126, 4.288, 10.313], [-6.602, 1.906, 10.313], [-9.077, -0.476, 10.313], [-2.476, 10.005, 10.313], [-4.951, 7.623, 10.313], [-7.427, 5.241, 10.313], [-9.903, 2.859, 10.313], [-1.375, 1.429, 8.659], [-2.201, 4.764, 8.659], [-4.676, 2.382, 8.659], [-7.152, 0.0, 8.659], [-9.628, -2.382, 8.659], [-3.026, 8.099, 8.659], [-5.501, 5.717, 8.659], [-7.977, 3.335, 8.659], [-10.453, 0.953, 8.659], [-3.851, -0.953, 8.659], [-6.327, -3.335, 8.659], [-8.802, 6.67, 8.659], [-0.55, 10.482, 8.659], [-1.926, -0.476, 7.0], [-2.751, 2.859, 7.0], [-5.226, 0.476, 7.0], [-7.702, -1.906, 7.0], [-10.178, -4.288, 7.0], [-3.576, 6.194, 7.0], [-6.052, 3.812, 7.0], [-8.527, 1.429, 7.0], [-0.275, 5.241, 7.0], [-4.401, 9.529, 7.0], [-6.877, 7.147, 7.0], [-9.352, 4.764, 7.0], [-1.1, 8.576, 7.0]]}, "structure_after_dft": {"cell_A": [[0.0, 12.387, 0.0], [-10.728, -6.194, 0.0], [0.0, 0.0, 31.866]], "symbols": ["Ga", "Ga", "S", "S", "Ga", "Ga", "S", "S", "Ga", "Ga", "S", "S", "Ga", "Ga", "S", "S", "Ga", "Ga", "S", "S", "Ga", "Ga", "S", "S", "Ga", "Ga", "S", "S", "Ga", "Ga", "S", "S", "Ga", "Ga", "S", "S", "Ga", "Ga", "S", "S", "Ga", "Ga", "S", "S", "Ga", "Ga", "S", "S", "Se", "Se", "Se", "Se", "Se", "Se", "Se", "Se", "Se", "Se", "Se", "Se", "Se", "Ta", "Ta", "Ta", "Ta", "Ta", "Ta", "Ta", "Ta", "Ta", "Ta", "Ta", "Ta", "Ta", "Se", "Se", "Se", "Se", "Se", "Se", "Se", "Se", "Se", "Se", "Se", "Se", "Se", "Se", "Se", "Se", "Se", "Se", "Se", "Se", "Se", "Se", "Se", "Se", "Se", "Se", "Ta", "Ta", "Ta", "Ta", "Ta", "Ta", "Ta", "Ta", "Ta", "Ta", "Ta", "Ta", "Ta", "Se", "Se", "Se", "Se", "Se", "Se", "Se", "Se", "Se", "Se", "Se", "Se", "Se"], "positions_A": [[-18.853, 1.545, 23.764], [-18.852, 1.55, 21.328], [-18.852, 3.611, 24.836], [-18.852, 3.622, 20.267], [-15.276, 1.542, 23.764], [-15.278, 1.541, 21.327], [-15.274, 3.607, 24.838], [-15.273, 3.604, 20.256], [-17.061, 4.643, 23.764], [-17.057, 4.646, 21.328], [-17.068, 6.708, 24.837], [-17.061, 6.7, 20.234], [-18.852, 7.736, 23.748], [-18.852, 7.737, 21.307], [-18.855, 9.799, 24.827], [-18.851, 9.799, 20.227], [-13.486, 4.637, 23.761], [-13.482, 4.634, 21.325], [-13.489, 6.703, 24.833], [-13.481, 6.7, 20.258], [-15.279, 7.733, 23.759], [-15.279, 7.73, 21.322], [-15.28, 9.8, 24.831], [-15.279, 9.794, 20.254], [-17.067, 10.832, 23.755], [-17.071, 10.83, 21.318], [-17.065, 12.895, 24.834], [-17.068, 12.9, 20.255], [-9.91, 4.642, 23.749], [-9.906, 4.642, 21.308], [-9.911, 6.701, 24.836], [-9.905, 6.715, 20.241], [-11.698, 7.736, 23.763], [-11.694, 7.736, 21.327], [-11.703, 9.802, 24.835], [-11.703, 9.806, 20.265], [-13.492, 10.837, 23.762], [-13.496, 10.838, 21.326], [-13.487, 12.9, 24.84], [-13.5, 12.898, 20.238], [-9.915, 10.839, 23.766], [-9.915, 10.846, 21.332], [-9.914, 12.906, 24.829], [-9.923, 12.904, 20.243], [-11.706, 13.932, 23.754], [-11.709, 13.934, 21.314], [-11.695, 15.996, 24.829], [-11.696, 15.998, 20.237], [0.042, -0.044, 16.673], [-0.801, 3.405, 16.682], [-3.233, 0.874, 16.689], [-5.794, -1.508, 16.956], [-8.193, -3.826, 16.942], [-1.65, 6.699, 16.681], [-4.213, 4.246, 16.694], [-6.643, 1.859, 16.687], [-9.005, -0.564, 16.891], [-2.562, 9.96, 16.897], [-4.992, 7.647, 16.957], [-7.411, 5.306, 16.891], [-9.904, 2.836, 16.703], [-1.107, 1.529, 15.128], [-2.44, 4.918, 15.134], [-4.71, 2.071, 15.137], [-7.062, -0.286, 15.133], [-9.348, -2.478, 15.124], [-3.298, 8.142, 15.135], [-5.573, 5.976, 15.132], [-7.958, 3.622, 15.135], [-10.193, 0.754, 15.138], [-4.052, -1.174, 15.132], [-6.319, -3.355, 15.127], [-8.615, 6.851, 15.124], [-0.833, 10.324, 15.136], [-1.977, -0.489, 13.582], [-2.753, 2.84, 13.565], [-5.239, 0.381, 13.381], [-7.653, -1.962, 13.323], [-10.103, -4.283, 13.374], [-3.635, 6.227, 13.381], [-6.019, 3.832, 13.586], [-8.434, 1.438, 13.568], [-0.256, 5.173, 13.581], [-4.452, 9.491, 13.323], [-6.864, 7.183, 13.322], [-9.426, 4.803, 13.563], [-1.12, 8.458, 13.568], [0.0, 0.0, 10.379], [-0.825, 3.335, 10.379], [-3.301, 0.953, 10.379], [-5.776, -1.429, 10.379], [-8.252, -3.812, 10.379], [-1.65, 6.67, 10.379], [-4.126, 4.288, 10.379], [-6.602, 1.906, 10.379], [-9.077, -0.476, 10.379], [-2.476, 10.005, 10.379], [-4.951, 7.623, 10.379], [-7.427, 5.241, 10.379], [-9.903, 2.859, 10.379], [-1.375, 1.429, 8.73], [-2.201, 4.764, 8.73], [-4.676, 2.382, 8.73], [-7.152, 0.0, 8.73], [-9.628, -2.382, 8.73], [-3.026, 8.099, 8.73], [-5.501, 5.717, 8.73], [-7.977, 3.335, 8.73], [-10.453, 0.953, 8.73], [-3.851, -0.953, 8.73], [-6.327, -3.335, 8.73], [-8.802, 6.67, 8.73], [-0.55, 10.482, 8.73], [-1.926, -0.476, 7.069], [-2.751, 2.859, 7.069], [-5.226, 0.476, 7.069], [-7.702, -1.906, 7.069], [-10.178, -4.288, 7.069], [-3.576, 6.194, 7.069], [-6.052, 3.812, 7.069], [-8.527, 1.429, 7.069], [-0.275, 5.241, 7.069], [-4.401, 9.529, 7.069], [-6.877, 7.147, 7.069], [-9.352, 4.764, 7.069], [-1.1, 8.576, 7.069]]}}], "notes_on_the_results": {"notes": ["in the second cell, the contact's top layer has distorted, by up to 0.32 Å, as in a charge density wave that fits this cell or by the sheet's pull, while the slab's bottom was held flat, so the barriers include any change that this makes in the contact"]}, "run_times": ["starting structure from the learned potential PET-MAD, 2 runs (10 to 126 atoms): 23 to 97 s each on 16 vCPUs (AMD EPYC).", "r²SCAN+rVV10 relaxation in our DFT code (10 atoms): 66 s on 16 vCPUs (AMD EPYC).", "r²SCAN+rVV10 single point in our DFT code (10 atoms): 51 s on 16 vCPUs (Intel Xeon).", "r²SCAN+rVV10 single points on the whole and its two parts in our DFT code (10 atoms): 19 s on 16 vCPUs (AMD EPYC).", "r²SCAN+rVV10 relaxation in our DFT code (126 atoms): 1,249 s on 60 vCPUs (AMD EPYC).", "r²SCAN+rVV10 single point in our DFT code (126 atoms): 268 s on 60 vCPUs (AMD EPYC).", "r²SCAN+rVV10 single points on the whole and its two parts in our DFT code (126 atoms): 367 s on 60 vCPUs (AMD EPYC).", "single point in r²SCAN+rVV10, in our DFT code (6 atoms): 35 s on 8 vCPUs (Intel Xeon).", "single point in r²SCAN+rVV10, in our DFT code (78 atoms): 533 s on 16 vCPUs (Intel Xeon)."]}